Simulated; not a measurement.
{"formula": "HgGa2Se4", "space_group": "I-4", "property": "the gap in a hybrid made for molecules, with unscreened exchange at long range", "method": {"name": "a long-range corrected hybrid, starting from the crystal as relaxed in r²SCAN+rVV10", "program": "dft", "settings": {"hybrid": "LC-wPBE"}, "run_in": "LC-ωPBE", "as_run": ["The DFT code calculated the crystal as relaxed in r²SCAN+rVV10, with no atom moved, in LC-ωPBE, which has no exact exchange at short range and 100% at long range, on PBE."], "in_general": "CAM-B3LYP (Yanai et al., 2004) and LC-ωPBE (Vydrov and Scuseria, 2006) lack a crystal's screening. Spin–orbit coupling and zero-point motion are left out. Allowing for those, in our tests CAM-B3LYP's gaps were 1 to 3 eV too wide in semiconductors and main-group oxides, and LC-ωPBE's 4 to 5, reaching 5 and 7 with partly filled d shells. CAM-B3LYP was within about 1 eV in alkali halides and alkaline-earth fluorides. The DFT code gives the levels and the moments. Our own scripts find the band edges, taking levels between the k-mesh's points from a like hybrid of shorter range."}, "notes": ["The DFT code calculated the crystal as relaxed in r²SCAN+rVV10, with no atom moved, in LC-ωPBE, which has no exact exchange at short range and 100% at long range, on PBE."], "structure": {"cell": {"a": 5.756, "c": 10.782}, "sites": [["Hg", "2a", 0, 0, 0], ["Ga", "2b", 0, 0, 0.5], ["Ga", "2c", 0, 0.5, 0.25], ["Se", "8g", 0.2227, 0.24, 0.64]], "relaxed_in": "r²SCAN+rVV10", "starting_structure": "a calculated one from the Materials Project"}, "values": {"band_gap_by_LC-ωPBE_in_eV": 6.3}, "notes_on_the_results": {"notes": ["Band gap (LC-ωPBE): 6.30 eV, direct, at Γ. r²SCAN+rVV10's own gap is 1.41 eV, and direct."]}, "run_times": {"this_calculation": ["LC-ωPBE single point (7 atoms, 5×5×5 k-mesh): 64 s on 16 vCPUs (AMD EPYC).", "The DFT code, double-range-separated hybrid single point with band energies (7 atoms, 5×5×5 k-mesh, bands at 2 k-points): 67 s on 16 vCPUs (AMD EPYC).", "Together these used 35 vCPU-minutes."]}}